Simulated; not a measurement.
{"formula": "TiFePdGa", "space_group": "F-43m", "property": "optical response and colour of a metal", "method": {"name": "r²SCAN", "program": "dft", "known_error": "In our tests on 21 metals, its reflectance near 633 nm missed the measured one by 4 percentage points in the median, but by 19 to 28 in copper, TiN and AuAl₂, and in an earlier test by 38 in VN."}, "notes": ["The spectrum is that of independent particles, without local fields or spin–orbit coupling. The free electrons' damping isn't calculated, but taken as 0.1 eV. The transitions between bands are smeared by 0.1 eV, and their lifetimes, which would smooth peaks and dips, are left out.", "A reflectance is a flat surface's at normal incidence, and the colour is that of its mirror reflection in daylight. They and ε are means over polarisations. The film is free-standing and has that mean ε, and the sunlight is AM1.5G. The sphere is far smaller than the wavelength, and a value for a range is a mean over photon energy. The dip is the lowest clear local minimum from 390 to 750 nm, and its place is only rough.", "These are the figures of the magnetic order that is given, and can change much with that order. The plasma energy and colour can be far off if the moments are false. Its magnetic order, with its orbitals, has less symmetry than the structure, and so adds to any difference between polarisations. Domains, or warmth, would average that part out.", "The lowest plasmon is taken as the first energy at which ε₁ rises through zero with an ε₂ under 2, or under 5 if that zero is sharp. The strongest peak of energy loss can lie far higher. Over 8 eV ε₁ often grazes zero, so the plasmon can be many eV wide, and another zero could have counted. Its energy hasn't been tested against measurement.", "The remaining notes are on the crystal's structure and ground state.", "r²SCAN puts the magnetic metals Cr, Fe and Co too low in energy beside many of their compounds, so one that has been made can seem unstable, most of all where that element is among its competing phases.", "r²SCAN can give a metal moments that are too large, or that the real one lacks, and can choose the wrong order."], "caution": "The crystal's structure or ground state is in some doubt; see the notes after the results.", "structure": {"cell": {"a": 6.058}, "sites": [["Ti", "4a", 0, 0, 0], ["Fe", "4c", 0.25, 0.25, 0.25], ["Pd", "4d", 0.75, 0.75, 0.75], ["Ga", "4b", 0.5, 0.5, 0.5]], "relaxed_in": "r²SCAN", "starting_structure": "a calculated one from the Open Quantum Materials Database"}, "values": {"unscreened_plasma_energy_of_free_electrons_eV": 3.08, "lowest_plasmon_eV": 14.69, "interband_onset_eV": null, "reflectance_percent": {"450 nm": 53, "550 nm": 52, "633 nm": 49, "650 nm": 49}, "permittivity_at_633_nm": {"ε1": 7.3, "ε2": 20}, "dip_in_reflectance": {"wavelength_nm": 670, "reflectance_percent": 48}, "interband_ε2": {"0.5 eV": 73, "0.75 eV": 40, "1 eV": 35, "1.25 eV": 27, "1.5 eV": 26, "2 eV": 20, "3 eV": 16, "5 eV": 8.4}, "colour_CIELAB": {"L*": 77, "a*": -2, "b*": -2, "C*": 3}, "sunlight_absorbed_by_an_opaque_piece_percent": 45, "daylight_through_a_10_nm_film_percent": 20, "width_of_hyperbolic_range_eV": null, "absorption_of_a_small_sphere_in_water_um2_per_um3": {"400 to 700 nm": 12, "700 to 1350 nm": 5.2}, "mean_interband_ε2_from_800_to_2500_nm": 37}, "ground_state": {"method": "r²SCAN", "program": "dft", "energy_above_hull_meV_per_atom": 54, "magnetic_order": "antiferromagnetic"}, "notes_on_the_results": {"notes": ["The free electrons' plasma energy is 3.08 eV (3.2 at 45° from b, 3.2 at 45° from a and 2.9 along c). The mean ε₁ first rises through zero at 0.34 eV, but with an ε₂ of 77 that is too damped to count as a plasmon. The lowest zero that is sharp, or has little loss, is the plasmon at 14.69 eV.", "Up to 8 eV, the mean ε₂ of the transitions between bands has local peaks of 75 at 0.5 eV and 9.3 at 6.2 eV. It is already over 1 at 0.3 eV, the lowest energy that is looked at, so no onset is given. A clear window, in which it stays under 1 just above the plasmon, is looked for only where the plasmon lies under 5 eV.", "At 633 nm, depending on the polarisation, the reflectance runs from 48 to 52%, a contrast of 4 points.", "The absorption of a small sphere of it in water has no strong, clear peak between 0.5 and 5 eV, but rises to 59 μm² per μm³ by 5 eV. The sphere's plasmon needs ε₁ near −3.5 and a small ε₂.", "From 2.70 eV to 2.89 eV, ε₁ is negative for one polarisation and positive for another, and that is the widest of several such stretches. But to count as hyperbolic it has to be larger in size than ε₂ in both, and no such range is 0.05 eV wide. Within that stretch it comes nearest at 2.84 eV, where ε is −0.64 + 19i along a and 0.72 + 19i along c.", "The order of its spins splits polarisations that the structure makes alike, so its contrast between polarisations and any hyperbolic range may owe something to that order, and aren't given as values.", "The remaining notes are on the crystal's structure and ground state.", "In its magnetic order, a distortion strains the crystal by up to 0.3%, which is averaged out in the structure that is given."]}, "run_times": {"this_property": ["r²SCAN single point with independent-particle optics (8 atoms, 768 k-points, 384-point k-mesh for the optics, 126 bands, k·p interpolation between the k-points, spin-polarised): 5.4 min on 4 vCPUs (Intel Xeon)."]}}